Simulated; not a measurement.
{"formula": "Cd2ZnSe3", "space_group": "Imm2", "property": "point defect", "of": {"defect": "Cd vacancy"}, "method": {"name": "HSE06 supercell at one k-point, with the atoms held where r²SCAN+rVV10 left them after a search in PBEsol, and corrected for its size", "program": "VASP 6.6.1, with our DFT code for the band gap and the permittivities, and pydefect 0.10.1 for the correction", "known_error": "This sort of defect wasn't checked systematically, but donors' levels deeper than 0.1 eV were 0.3 eV from measured ones on average, and anion vacancies' 0.5 eV; it binds localised holes less deeply than our study in r²SCAN, by up to 2 eV in the widest gaps."}, "notes": ["Charges from +4 to −2 were calculated, in a supercell of 48 atoms whose images lie 10.3 Å apart. There, at one mean-value k-point, away from Γ, VASP relaxed 35 defect structures with PBEsol, and then, with r²SCAN+rVV10, the best at each charge that the defect held. A relaxation stops, often at its first step in the second functional, once it is predicted to gain under 4 meV more in the first or 8 meV in the second, and that gain is counted. One that runs out of steps may have up to 50 meV left. The size correction (after Kumagai and Oba) uses a static permittivity of 9.7 to 9.9 by axis.", "VASP then ran HSE06 on six of the defect's structures and on the perfect cell, with the atoms held. Those are the states that were stable in r²SCAN or might become so, and the hybrid hasn't tested any other charge. The valence-band top is the perfect cell's highest level, moved by r²SCAN's step from its k-point to the true top, and the gap of 1.7 eV is HSE06's by our DFT code.", "The remaining notes are on the crystal's structure and ground state.", "The gap in r²SCAN+rVV10 is typically 20 to 30% too narrow, by our tests."], "caution": "Some of these results are doubtful; see the notes after them.", "values": {"host_band_gap_eV": 1.71, "stable_charges": [2, 0, -2], "further_charges_may_be_stable": true, "transition_levels": [{"charges": "+2/0", "above_valence_band_eV": 0.44, "below_conduction_band_eV": 1.27}, {"charges": "0/-2", "above_valence_band_eV": 0.65, "below_conduction_band_eV": 1.06}]}, "structure": {"cell": {"a": 4.179, "b": 12.61, "c": 5.976}, "sites": [["Cd", "4d", 0, 0.3367, 0], ["Zn", "2a", 0, 0, 0.0014], ["Se", "2b", 0, 0.5, 0.7237], ["Se", "4d", 0, 0.1586, 0.7676]], "relaxed_in": "r²SCAN+rVV10", "starting_structure": "a calculated one from the Alexandria database"}, "ground_state": {"method": "r²SCAN+rVV10", "program": "our DFT code", "energy_above_hull_meV_per_atom": 8, "magnetic_order": "none"}, "notes_on_the_results": {"notes": ["As the Fermi level rises through the gap, the defect's charge goes from +2 to 0, then −2. (+2/0) lies 0.44 eV above the valence-band top and 1.27 eV below the conduction-band bottom. It takes more than one electron at once, and there the charge +1 lies at most 0.44 eV higher (which is what a free hole adds to the charge of 0), so the size of any negative U isn't known. (0/−2) lies 0.65 eV above the valence-band top and 1.06 eV below the conduction-band bottom. It takes more than one electron at once, but there the charge −1 lies 0.02 eV higher, so near that a negative U isn't shown.", "Counting from the valence-band top, the study from r²SCAN+rVV10's energies, in the same gap, has (+2/−1) unsettled at 0.23 eV; (−1/−2) at 0.87 eV. That study's energy at a charge of −1 isn't plain r²SCAN's, whose self-interaction tends to spread a carrier. The trapped hole's energy is taken from its orbital, as calculated in the same structure without that carrier.", "At a charge of −2, its 4 nearest Se (at first 2.64 Å away) move about 0.25 Å inwards. At a charge of 0, its 4 nearest Se (at first 2.64 Å away) move by 0.3 to 0.6 Å inwards, and two Se have formed a bond of 2.43 Å. At a charge of +2, one Se atom nearby moves 3.3 Å, into the empty site, and then has 3 Se at 2.55 to 2.62 Å.", "With self-interaction taken out, the study in r²SCAN traps a hole 0.87 eV from the valence-band top, at a charge of −1. Methods can differ by half an eV or more on such a carrier, even on one structure.", "At a charge of 0 at least one starting structure didn't settle, or rearranged the whole cell, and is left out. At a charge of 0 or above, the vacancy's holes can bond the anions around it in many ways. So further starting structures brought those anions together, or moved one towards the empty site. The most promising new structures, if any, were also relaxed in r²SCAN+rVV10, and count where it finds them clearly lower. A still lower one isn't ruled out.", "At a charge of +2 it has in effect become Se on Cd's site beside a vacancy of Se. No barrier to that change was calculated, so a plain vacancy may persist, with other levels. Only the nearest neighbours are listed, so longer bonds may be left out."]}, "run_times": {"this_property": ["Our DFT code, r²SCAN single point, 2 runs (6 atoms): 7 s (64 k-points) and 7 s (243 k-points) on 4 vCPUs.", "Our DFT code, r²SCAN single point with band energies (6 atoms, 64 k-points, bands at 78 k-points): 6 s on 16 vCPUs (AMD EPYC).", "Our DFT code, r²SCAN single point with band energies, 2 runs (6 atoms, bands at 4 k-points): 8 s (64 k-points) and 11 s (135 k-points) on 4 vCPUs.", "Our DFT code, HSE06 single point (6 atoms, 135 k-points): 52 s on 16 vCPUs (AMD EPYC).", "Our DFT code, r²SCAN DFPT Γ-point phonons, permittivity and Born charges with their ground state (6 atoms, 144 k-points, 576-point k-mesh for the density and further k-points of its own for the field's response): 87 s on 16 vCPUs (AMD EPYC).", "pydefect, finite-size charge corrections, 43 runs: 2 to 5 s each on 4 vCPUs, summing to 1.9 min.", "Its runs, timed or not, include those on the perfect crystal, and the semilocal search for the defect's structures."]}}